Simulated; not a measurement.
{"formula": "K2Sn2S5", "space_group": "C2/c", "property": "relaxed structure and ground state", "method": {"name": "vdW-DF-cx", "program": "VASP 6.6.1", "in_general": "The crystal is relaxed with density functional theory in VASP, a plane-wave PAW code, using vdW-DF-cx, a nonlocal van der Waals functional, with spin. DFT starts from a learned potential's guess (PET-MAD or PET-OMat) where that lies near the starting structure, and from the starting structure too where the guess goes far. A few collinear magnetic orders are tried wherever a moment survives, and the relaxation keeps the starting symmetry unless such an order lowers it. All this is at 0 K, for perfectly ordered crystals, without zero-point energy, spin–orbit coupling or a Hubbard U. VASP gives the energies, forces and stresses, and our own optimiser moves the atoms and the cell, with the stress corrected for the finite cutoff."}, "structure": {"cell": {"a": 11.04, "b": 7.752, "c": 11.597, "beta": 108.02}, "sites": [["K", "8f", 0.2241, 0.1655, 0.318], ["Sn", "8f", 0.0936, 0.3424, 0.9415], ["S", "4e", 0, 0.8249, 0.25], ["S", "8f", 0.0195, 0.3675, 0.1203], ["S", "8f", 0.1951, 0.0474, 0.0393]], "relaxed_in": "vdW-DF-cx", "starting_structure": "a calculated one from the Materials Project", "before_relaxation": {"space_group": "C2/c", "cell": {"a": 11.124, "b": 7.84, "c": 11.684, "beta": 108.38}, "sites": [["K", "8f", 0.2193, 0.165, 0.3168], ["Sn", "8f", 0.0939, 0.3439, 0.9422], ["S", "4e", 0, 0.8164, 0.25], ["S", "8f", 0.0191, 0.3687, 0.1175], ["S", "8f", 0.1964, 0.0512, 0.0379]]}}, "values": {"volume_Å3_per_atom": 26.22, "density_g_per_cm3": 3.35, "formation_energy_eV_per_atom": -0.822, "band_gap_eV": 1.47, "least_direct_gap_eV": 1.72, "magnetic_order": "none"}, "notes_on_the_results": {"notes": ["Relaxed K₂Sn₂S₅: space group C2/c, 18 atoms in the primitive cell, 26.22 Å³ per atom, 3.35 g/cm³", "Neighbours: K has 8 S at 3.10 to 3.59 Å [1 more S at 3.99 Å]. Sn has 5 S at 2.43 to 2.64 Å [SnS₅ trigonal bipyramid]. S1 has 2 Sn at 2.50 Å (118° apart) and 4 K (2 at 3.54 and 2 at 3.59 Å). S2 has 2 Sn at 2.46 and 2.56 Å (95° apart) and 3 K (1 at 3.10, 1 at 3.38 and 1 at 3.55 Å). S3 has 2 Sn at 2.43 and 2.64 Å (90° apart) and 3 K (1 at 3.15, 1 at 3.28 and 1 at 3.37 Å). The shortest Sn–Sn distance is 3.59 Å and K–Sn 3.82 Å.", "Formation energy: −0.822 eV per atom, from bcc K (space group Im-3m), white Sn (space group I4_1/amd; vdW-DF-cx puts this form 56 meV per atom lower than grey Sn) and orthorhombic S₈ (space group Fddd).", "Magnetism: no moments survive from a start with parallel spins.", "Band gap (vdW-DF-cx): 1.47 eV, indirect, from the zone-boundary point k = (1, 0, 0) to Γ. The least direct gap is 1.72 eV, at Γ. Here k is in the reciprocal axes of the conventional cell."]}, "run_times": {"this_calculation": ["VASP, vdW-DF-cx single point, 2 runs (18 atoms): 84 s (15 k-points, spin-polarised, light settings) and 2.3 min (48 k-points) on 32 vCPUs.", "The learned potential PET-OMat, finite-difference Hessian to precondition DFT's relaxation (18 atoms): 6 s on 4 vCPUs (AMD EPYC).", "VASP, vdW-DF-cx relaxation (18 atoms, 15 k-points, 4 steps): 3.6 min on 32 vCPUs (AMD EPYC).", "VASP, vdW-DF-cx single point with band energies (18 atoms, 24 k-points, bands at 69 k-points): 6.4 min on 32 vCPUs (Intel Xeon).", "Together these used 7.3 vCPU-hours."]}}